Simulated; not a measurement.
{"formula": "CsTbCdSe3", "space_group": "Cmcm", "property": "the gap in a hybrid made for molecules, with unscreened exchange at long range", "method": {"name": "a long-range corrected hybrid, starting from the crystal as relaxed in r²SCAN+rVV10", "program": "dft", "settings": {"hybrid": "LC-wPBE"}, "run_in": "LC-ωPBE", "as_run": ["The DFT code calculated the crystal as relaxed in r²SCAN+rVV10, with no atom moved, in LC-ωPBE, which has no exact exchange at short range and 100% at long range, on PBE."], "in_general": "CAM-B3LYP (Yanai et al., 2004) and LC-ωPBE (Vydrov and Scuseria, 2006) lack a crystal's screening. Spin–orbit coupling and zero-point motion are left out. Allowing for those, in our tests CAM-B3LYP's gaps were 1 to 3 eV too wide in semiconductors and main-group oxides, and LC-ωPBE's 4 to 5, reaching 5 and 7 with partly filled d shells. CAM-B3LYP was within about 1 eV in alkali halides and alkaline-earth fluorides. The DFT code gives the levels and the moments. Our own scripts find the band edges, taking levels between the k-mesh's points from a like hybrid of shorter range.", "caveats": ["The 4f electrons of Tb are held in the core, so these bands lack their levels, some of which may really lie inside a gap.", "Our PAW files hold the 4f electrons of Tb in the core, as those of a trivalent ion, so its 4f moments and levels are left out unless a method treats that shell by name."]}, "notes": ["The DFT code calculated the crystal as relaxed in r²SCAN+rVV10, with no atom moved, in LC-ωPBE, which has no exact exchange at short range and 100% at long range, on PBE.", "The 4f electrons of Tb are held in the core, so these bands lack their levels, some of which may really lie inside a gap."], "values": {"band_gap_by_LC-ωPBE_in_eV": 7.73}, "structure": {"cell": {"a": 4.254, "b": 15.818, "c": 11.094}, "sites": [["Cs", "4c", 0, 0.257, 0.25], ["Tb", "4a", 0, 0, 0], ["Cd", "4c", 0, 0.5427, 0.25], ["Se", "4c", 0, 0.9405, 0.25], ["Se", "8f", 0, 0.3787, 0.5449]], "relaxed_in": "r²SCAN+rVV10", "starting_structure": "a measured one from the Crystallography Open Database"}, "notes_on_the_results": {"notes": ["Band gap (LC-ωPBE): 7.73 eV, direct, at Γ. r²SCAN+rVV10's own gap is 2.61 eV, from Γ to the zone-boundary point k = (0, 1, 0), and its least direct gap is 2.64 eV. Here k is in the reciprocal axes of the conventional cell."]}, "run_times": {"this_calculation": ["LC-ωPBE single point (12 atoms, 24 k-points): 1.8 min on 16 vCPUs (Intel Xeon).", "The DFT code, double-range-separated hybrid single point with band energies (12 atoms, 24 k-points, bands at 3 k-points): 86 s on 16 vCPUs (AMD EPYC).", "Together these used 51 vCPU-minutes."]}}